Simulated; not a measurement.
{"formula": "LaZr2Co9", "space_group": "R-3m", "property": "magnetocrystalline anisotropy and orbital moments", "method": {"name": "r²SCAN with spin–orbit coupling, in the projected form, by second variation, summed by tetrahedra, without the spins' canting", "program": "dft", "known_error": "On 20 ferromagnetic metals in our tests, given their measured structures and orders, it had the measured easy direction for 16 and the anisotropy constant within a factor of two for 10, but another order can reverse its sign. r²SCAN has no unique form for spins that can tilt. On 60 random magnets with small cells, in the DFT code but with smearing, older PAW data and coarser k-meshes, the spin–orbit part in its multicollinear form, which we trust less, differed from the projected form's by a median of 21%, and had the other sign for 6."}, "notes": ["The anisotropy field is 2K/M, the magnetic hardness is √(K/μ₀M²), and the bound on the energy product is for a coercivity as large as that field.", "The anisotropy is for 0 K, and includes the dipolar energy. We haven't tested the orbital moments against measurements.", "An element's sites are numbered as they come in the structure.", "The remaining notes are on the crystal's structure and ground state.", "r²SCAN puts the magnetic metals Cr, Fe and Co too low in energy beside many of their compounds, so one that has been made can seem unstable, most of all where that element is among its competing phases.", "r²SCAN can give a metal moments that are too large, or that the real one lacks, and can choose the wrong order."], "structure": {"cell": {"a": 4.996, "c": 23.624}, "sites": [["La", "3a", 0, 0, 0], ["Zr", "6c", 0, 0, 0.142], ["Co", "3b", 0, 0, 0.5], ["Co", "6c", 0, 0, 0.3284], ["Co", "18h", 0.1666, 0.8334, 0.2475]], "relaxed_in": "r²SCAN", "starting_structure": "a calculated one from the Alexandria database"}, "values": {"anisotropy_constant_MJ_per_m3": 0.59, "anisotropy_energy_meV_per_magnetic_atom": 0.069, "easy_axis": "c", "direction_is_clear_of_the_k_point_error": true, "anisotropy_field_T": 1.8, "magnetic_hardness_parameter": 1.07, "bound_on_the_energy_product_kJ_per_m3": 129, "spin_magnetisation_T": 0.81, "orbital_moments_μB": {"spins along c": {"La": -0.023, "Zr": -0.027, "Co1": 0.087, "Co2": 0.105, "Co3": 0.084}, "spins along a": {"La": -0.019, "Zr": -0.027, "Co1": 0.08, "Co2": 0.086, "Co3": 0.088}}}, "ground_state": {"method": "r²SCAN", "program": "dft", "energy_above_hull_meV_per_atom": 88, "magnetic_order": "ferromagnetic"}, "notes_on_the_results": {"notes": ["Spin–orbit coupling is added to the collinear state by second variation. In r²SCAN the spin moments within atomic spheres are La −0.23, Zr −0.42, Co1 1.87, Co2 1.78, Co3 1.59 μB. The magnetic atoms are taken to be those of Co1, Co2 and Co3.", "The easy axis is c. Spins at right angles to it, along a, cost 0.069 meV per magnetic atom more, so K = 0.59 MJ/m³, to within about 0.02 from the k-points and how they are summed.", "In meV per magnetic atom, the energy along a less that along c is made of +0.059 from spin–orbit coupling in second variation with smearing, +0.000 from removing the smearing and +0.010 from the dipolar fields between the atoms (without a sample's shape). Half the change in each element's spin–orbit energy is La +0.037, Zr −0.001, Co +0.020. That splits what two elements cause together equally between them, and would add up to the first part if second order were exact.", "Orbital moments are means over a site's atoms, projected on orthogonalised (Löwdin) atomic orbitals, in second variation, and positive where parallel to the atom's spin.", "The dipolar part is summed over the spin density of the run without spin–orbit coupling. It leaves out each atom's field on itself, taking an atom to be all the points that lie nearest to it. With touching spheres as the atoms, it would be +0.011 meV per magnetic atom, in place of +0.010.", "In its projected form, r²SCAN sees the spin density only along the direction that is being tested, so a tilt of the spins away from that direction has no exchange field. Symmetry lets the spins cant when they lie along some of these directions. The projected form leaves out the energy of that canting, which can exceed the whole anisotropy, and reverse its sign.", "The finest k-mesh has 2,048 points. The directions' energies are summed on it by tetrahedra, which have no smearing but converge more slowly with the k-mesh. The density, the spin and orbital moments and the elements' shares have a Gaussian smearing of 0.1 eV. The PAW data and the cutoff, of 561 eV, are the defaults of the DFT code."]}, "run_times": {"this_property": ["r²SCAN single point (12 atoms, 256 k-points, spin-polarised): 39 s on 4 vCPUs (Intel Xeon).", "NumPy and SciPy, dipolar sum over the spin density: 8 s on 4 vCPUs (Intel Xeon).", "r²SCAN single point with force-theorem magnetic anisotropy, continued from the converged state (12 atoms, 256 k-points, 2,048-point k-mesh for the non-self-consistent bands, spin-polarised): 5.1 min on 4 vCPUs (Intel Xeon).", "Together these used 24 vCPU-minutes."]}}